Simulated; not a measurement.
{"formula": "Sr3Fe2O8", "space_group": "R-3m", "property": "Bader charges", "method": {"name": "r²SCAN+U (U = 2.5 eV on Fe), with Bader's analysis of the density", "program": "our DFT code", "known_error": "In our tests on over 100 crystals, our DFT code's and VASP's mean charges of an element differed by 0.01 e in the median, and by about 0.3 e at most, in perchlorates, where our DFT code's match a calculation with all the electrons."}, "notes": ["Sites are numbered by element in the order of the structure's list, and are given only where an element's atoms differ by 0.05 e or more.", "A Bader charge is not an oxidation state: in a salt it's usually smaller, and in an alloy it also counts how the atoms share the space.", "Our own script averages the atoms' charges, and gives any maximum of the density on a bond between two like atoms of a non-metal or metalloid to those atoms.", "The remaining notes are on the crystal's structure and ground state.", "In our tests on oxides, the gap in r²SCAN with a U missed measured ones by 0.5 eV on average, and was about as often too wide as too narrow.", "r²SCAN+U can choose the wrong magnetic order, or give one to a crystal that really has none."], "values": {"mean_charges_e": {"Sr": 1.66, "Fe": 1.84, "O": -1.08}, "charges_of_unlike_sites_e": {"O1": -1.15, "O2": -1.06}, "mean_basin_volumes_Å3": {"Sr": 16.2, "Fe": 7.8, "O": 14.1}}, "structure": {"cell": {"a": 5.415, "c": 20.92}, "sites": [["Sr", "3a", 0, 0, 0], ["Sr", "6c", 0, 0, 0.2052], ["Fe", "6c", 0, 0, 0.4034], ["O", "6c", 0, 0, 0.3203], ["O", "18h", 0.1668, 0.8332, 0.1025]], "relaxed_in": "r²SCAN+U (U = 2.5 eV on Fe)", "starting_structure": "a calculated one from the Alexandria database"}, "ground_state": {"method": "r²SCAN+U", "program": "our DFT code", "energy_above_hull_meV_per_atom": 156, "magnetic_order": "antiferromagnetic"}, "run_times": {"this_property": ["Our DFT code, r²SCAN+U single point with Bader charges (13 atoms, 245 k-points, spin-polarised): 71 s on 4 vCPUs (AMD EPYC)."]}}